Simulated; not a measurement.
{"formula": "La2MnN3", "space_group": "Immm", "property": "refractive index and optical absorption", "method": {"name": "r²SCAN by independent particles, moved to HSE06's gap, without excitons, local fields, phonons or spin–orbit coupling", "program": "dft", "known_error": "We have no test on magnets, and in our tests on 54 other crystals with direct gaps over 1.2 eV, it missed the refractive index measured below the gap by 3% on average."}, "notes": ["HSE06 can hold up moments and open a false gap in a compound that is really a metal, as many with one d electron or a mixed valence are.", "The onsets share the error of HSE06's gap. In our tests on 44 magnetic insulators of 3d metals, HSE06 missed the measured gap, mostly an edge of absorption, by 0.7 eV on average, and was usually too wide.", "The remaining notes are on the crystal's structure and ground state.", "r²SCAN can choose the wrong magnetic order, or give one to a crystal that really has none."], "caution": "Some of these results are doubtful; see the notes after them.", "values": {"refractive_index_at_long_wavelengths": 3.39, "electronic_permittivity": 11.6, "refractive_index_at_589_nm": 2.92, "refractive_index_at_589_nm_by_polarisation": {"along a": 2.86, "along b": 3.26, "along c": 2.65}, "birefringence_at_long_wavelengths": 0.953, "birefringence_at_589_nm": 0.611, "abbe_number": null, "onset_of_direct_absorption_at_1_per_μm_eV": 0.97, "onset_above_band_gap_eV": 0.23, "onset_of_direct_absorption_at_10_per_μm_eV": 1.23, "direct_absorption_at_589_nm_per_μm": 15, "efficiency_of_an_ideal_solar_cell_0.5_μm_thick_by_direct_absorption_percent": 21.1}, "structure": {"cell": {"a": 3.624, "b": 3.911, "c": 12.909}, "sites": [["La", "4i", 0, 0, 0.3507], ["Mn", "2a", 0, 0, 0], ["N", "2d", 0.5, 0, 0.5], ["N", "4i", 0, 0, 0.1571]], "relaxed_in": "r²SCAN", "starting_structure": "a guess, made by putting other elements into another crystal's structure, and relaxing or resizing it with learned potentials"}, "ground_state": {"method": "r²SCAN", "program": "dft", "energy_above_hull_meV_per_atom": 0, "magnetic_order": "antiferromagnetic"}, "notes_on_the_results": {"notes": ["Every transition is moved up by 0.61 eV, which makes the least direct gap 0.94 eV, as in HSE06. The band gap in HSE06 is 0.74 eV, and without phonons nothing is absorbed between the two.", "The transition across r²SCAN's least direct gap is weak: its Kane energy 2|p|²/m is 0.12 eV, as a mean over polarisations (0.00 along a, 0.00 along b and 0.36 along c). No transition at that point up to 3.0 eV higher has a mean Kane energy of 1 eV.", "Some polarisation reaches 1 per μm at 0.94 eV, and at 1.22 eV all of them do, a spread of 0.28 eV. By axis, it is first reached at 1.19 eV along a, 1.17 eV along b and 0.94 eV along c.", "Up to 8 eV, the mean ε₂, smoothed, has 5 peaks, of which the lowest in energy and the most prominent are 6.8 at 1.3 eV, 7.4 at 1.7 eV, 8.9 at 3.7 eV and 7.6 at 7.7 eV.", "Light of 589 nm lies above the direct gap, so the index there is the real part of a complex one, which we haven't tested and which can change fast with the wavelength. The mean index rises by 0.4499 from 656 to 486 nm, for an Abbe number of 4.3, which doesn't count, since the crystal absorbs at or near those wavelengths.", "The mean indices, the absorption, its onsets and the efficiency are from n and k averaged over the three principal polarisations, whose permittivities are the eigenvalues of the complex tensor. The electronic permittivity is the mean of those eigenvalues in the static limit, and so needn't be the mean index squared. At 589 nm the three polarisations have indices of 2.65, 2.86 and 3.26, and coefficients 4πk/λ of 18, 16 and 9.9 per μm. Where the polarisations differ much, a real film or powder can be far from their mean, depending on its grains' size and orientation.", "Sunlight (AM1.5G) offers 58.1 mA/cm² above the band gap of 0.74 eV, of which a film 500 nm thick on a mirror, with no reflection at its front, absorbs 49.8 by direct transitions. With only the radiative loss of a perfect absorber with that gap, a film's efficiency would be 21.1%. That is as uncertain as the absorption near the edge.", "The shift exceeds the gap that it corrects, so the strength of the absorption near the edge is uncertain. Where that absorption is strong, the index is uncertain too, even at long wavelengths. In a magnet one shift for all transitions is crude, and those within an ion's own shell, which colour many such crystals, are missing. r²SCAN misplaces the f levels of La, so the transitions from or to them are unreliable.", "The remaining notes are on the crystal's structure and ground state.", "Learned potentials relaxed some other structures of this formula and put them higher, and DFT didn't calculate them, so one may still be lower.", "Calculated moments can open a gap as narrow as this crystal's in one that is really a metal, as r²SCAN's do in TaSe₂, though a real gap may also be wider."]}, "run_times": {"this_property": ["HSE06 single point with band energies, 3 runs (12 atoms, 36 k-points, spin-polarised): from 28 s (bands at 11 k-points) to 48 s (bands at 14 k-points) on 16 vCPUs (AMD EPYC), summing to 1.8 min.", "PBEsol+U single point, 2 runs (12 atoms, 20 k-points, spin-polarised): 10 to 11 s each on 4 vCPUs (AMD EPYC).", "PBEsol+U search for the lowest filling of the orbitals (12 atoms, 20 k-points, spin-polarised, light settings): 7 s on 4 vCPUs (AMD EPYC).", "HSE06 single point with band energies (12 atoms, 36 k-points, bands at 11 k-points, spin-polarised): 4.4 min on 16 vCPUs (AMD EPYC).", "r²SCAN single point with independent-particle optics, 2 runs (12 atoms, 200 k-points, spin-polarised): 21 s (1 k-point for the optics, 73 empty bands) and 8.0 min (97 empty bands) on 16 vCPUs (AMD EPYC).", "Together these used 3.9 vCPU-hours."]}}